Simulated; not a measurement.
{"defect": "Ga in place of Si", "place": "5.9 Å into the amorphous SiO₂ from interface 1, the Ga face, (0001), of GaN under SiO₂", "stack": "SiO₂ on the polar faces of GaN", "series": ["Ga on the Si site of amorphous SiO₂ in a stack of SiO₂ on the polar faces of GaN, by its depth at interface 1, the Ga face, (0001), of GaN under SiO₂"], "model": "The clean cell has 266 atoms and is 11.5 × 11.5 Å in the plane. It repeats 12 Å of GaN and 13 Å of amorphous SiO₂, with no vacuum. In the plane the GaN has r²SCAN's lattice constant (a = 3.184 Å). The film is one small, fully bonded network of about 2.3 g/cm³, which stands in for the glass. Interface 1 has 12 Ga–O bonds to the film. Interface 2 has seven N–Si and four N–Ga bonds to the film, with four Ga atoms in the film beside it. Both faces' bonding was chosen by counting electrons, to fill every bond and to offset the crystal's polarisation. The cell has one threefold Ga atom and three threefold O atoms. The cell is one of 48 networks that were annealed by switching bonds under a model of springs, with six H atoms on chosen sorts of site. The learned potential PET-MAD relaxed the lowest, and r²SCAN chose among eight for a low energy, a clean gap, a small field in the channel and a usual density. The cell was aged until 47 anneals and pushes with PET-MAD proposed nothing that r²SCAN put 0.01 eV lower. r²SCAN then relaxed its atoms and its period. A real interface has many local structures, and this is only one.", "method": "Plane-wave PAW DFT in our DFT code, with waves that fade out about a cutoff of 510 eV and end at 561, the one k-point (¼, ¼, ¼) and 0.01 eV of Gaussian smearing. The meta-GGA r²SCAN and the screened hybrid HSE06 each relaxed all the atoms, at a fixed lattice. The learned potential PET-MAD, which knows no charge, relaxed 48 starts near this site and proposed 10 forms. Rough neutral single points, and then the relaxed states' orbitals, suggested which charges could be stable with the Fermi level between about -1.1 and 4.8 eV on HSE06's scale below. No charge past ±4 was tried, nor past ±2 in a cell that differs from the clean one only by an O atom or an added H. r²SCAN relaxed the likeliest forms, and some that were built by rule, with the charge +1, 0 or −1. In each charge that it held, it also relaxed any new form among the lowest two that another learned potential found from those forms and 32 or more distortions. That search had two rounds, whose starts and forms are counted together, repeats included. The second had more and other distortions, and handed up to twice as many forms to r²SCAN. HSE06 relaxed the lowest of them and further starts, with the charge +1, 0 or −1. Each charge's lowest state was then solved again, in every functional, with a free spin and a search for lower electronic states. A charge counts only if it stays at the defect. Its periodic images are removed by this study's own solution of Komsa and Pasquarello's model, with a Gaussian charge and a fitted dipole between layers of calculated permittivity, lined up at the far atoms. As a check, HSE06 relaxed each state again in a cell of twice the area, without that search. A layer's band edges are calculated apart, in the same functional on a k-mesh, and lined up by the potential at its inner atoms. They are the bulk material's, and lack a thin layer's confinement, though a monolayer's are those of the lone sheet. A crystal's have r²SCAN's shift from spin–orbit coupling, which nothing else has, and a glass's lie in the tails of its bands. No energy has vibrations or temperature.", "known_errors": "Against 10 measured levels of dangling bonds at Si and SiC under SiO₂, HSE06 was 0.58 eV off on average (28% of the gap). That failed our check, as it did no better between like cases than predicting no change. On Si its +1/0 levels were on average 0.31 eV too low (28%), and its 0/−1 levels 0.13 eV too high (12%). On SiC those of a C adatom over a second-layer C, which may not be the measured centre, were 2.01 eV too high (62%). On the hollow site, which was tried afterwards, its +1/0 level was 0.43 eV too low (13%), and its 0/−1 level 0.92 eV too high (28%). Against 46 measured levels of main-group defects in bulk crystals, placed in the middle of such stacks' channels, HSE06 gave a value for 43, and was 0.13 eV off on average (7% of the gap). That missed our marks, but beat predicting no change between like cases. Against 24 measured levels of transition metals placed likewise, HSE06 was 0.18 eV off on average (13% of the gap). That passed our check. Against 9 measured levels in insulators, which are less surely assigned, HSE06 gave a value for 7, and was 0.54 eV off on average (8% of the insulator's calculated gap), mostly too low. That missed our marks, but beat predicting no change between like cases. Against 36 measured valence offsets at insulators, HSE06 was 0.73 eV off on average (36% of their size), mostly too low. That missed our marks, but beat predicting no change between like cases. HSE06's isotropic hyperfine couplings were a median of 22% from 9 measured ones. That missed our marks, but beat predicting no change between like cases. This stack's HSE06 barrier for holes from GaN into amorphous SiO₂, at its (0001) face, is 1.16 eV (53%) under the median of 4 laboratories' measurements, which span 1.4 eV. This stack's HSE06 barrier for holes from GaN into amorphous SiO₂, at its (000-1) face, is 1.60 eV (60%) under the median of 2 laboratories' measurements, which span 1.1 eV. This stack's HSE06 barrier for electrons from GaN into amorphous SiO₂, at its (0001) face, is 0.31 eV (11%) over one laboratory's measurement. This stack's HSE06 barrier for electrons from GaN into amorphous SiO₂, at its (000-1) face, is 1.10 eV (52%) over one laboratory's measurement. A 4×4 k-mesh moved r²SCAN's formation energies of seven defects by up to 0.03 eV (about 1%) in a stack on Si that is 12 Å wide, and a Si vacancy's by 0.18 eV (about 5%) in one of 11 Å. The search for forms had one round unless the method says two, and it can miss a lower one, above all in a glass. After one round, a harder search put some charge over 0.1 eV lower in r²SCAN in 18 of 70 random defects, by 0.55 eV on average (19% of those formation energies) and up to 1.3. After two, a third round did so in 8 of 50 others, by 0.47 eV on average (23% of those formation energies) and up to 1.0. A state with fewer than two unpaired electrons had our DFT code's light search for lower electronic states, and its standard one lowered none of 180 such states. In 139 defects, VASP's r²SCAN levels on the same structures differed by 0.02 eV on average (0.8% of the first layer's HSE06 gap).", "notes": ["The defect may have further levels in its own layer's wider gap, since a charge whose orbital lies in the bands of GaN can't be kept on it here."], "conventions": "Edges, levels and orbitals count from each functional's own valence edge of GaN, where that layer comes nearest to the defect. A formation energy has the Fermi level there, and exchanges atoms with α-Ga and Si. A solid element has its r²SCAN structure, a dense k-mesh, and no spin unless it's Cr, Mn, Fe, Co or Ni. A hybrid's energy for a metal is a doubtful zero, as the program often warned there of an unstable state, and its search lowered Co and Ni by 0.1 to 0.3 eV an atom. Atoms keep their numbers in the clean stack. The near atoms' places count from the defect's centre, with z across the layers. Each is at its periodic image nearest that, so a bond may cross the cell's edge. An IAO charge is an atom's charge in our DFT code's intrinsic atomic orbitals. A distortion includes any shift of whole layers against each other, which so small a cell can exaggerate.", "the_site_in_the_clean_stack_in_HSE06": {"atoms": [{"atom": "Si195", "bonds_angstrom": ["O 1.605", "O 1.626", "O 1.627", "O 1.640"], "bond_angles_degrees": [103.3, 105.0, 109.2, 111.2, 113.0, 115.3], "iao_charge": 1.85}]}, "band_edges_eV": {"HSE06": {"GaN": {"valence": 0.0, "conduction": 3.21}, "amorphous SiO₂": {"valence": -1.07, "conduction": 6.41}}, "HISS": {"GaN": {"valence": 0.0, "conduction": 4.06}, "amorphous SiO₂": {"valence": -1.32, "conduction": 7.22}}, "TASK": {"GaN": {"valence": 0.0, "conduction": 3.11}, "amorphous SiO₂": {"valence": -0.94, "conduction": 7.56}}, "r²SCAN": {"GaN": {"valence": 0.0, "conduction": 2.36}, "amorphous SiO₂": {"valence": -0.77, "conduction": 5.59}}, "G₀W₀ from HSE06, in the bulk crystal, on HSE06's scale, with no like correction to the defect's levels": {"known_error": "G₀W₀'s edges aren't shown to be better than the hybrids'. It has no vertex terms or vibrations, its gap of Si is 1.41 eV, or 26% over the 1.12 measured at room temperature, and a start from r²SCAN made seven crystals' gaps 6 to 15% narrower.", "GaN": {"valence": -0.8, "conduction": 3.11}}}, "lowest held charges as the Fermi level rises through the gap of GaN": {"HSE06": ["0", "−1"], "HISS": ["0", "−1"], "TASK": ["−1"], "r²SCAN": ["0", "−1"]}, "charge_transition_levels": [{"charges": "0/−1", "eV": {"HSE06": 0.27, "HISS": 0.57, "TASK": -0.34, "r²SCAN": 0.04}, "against GaN": {"in the gap": ["HSE06", "HISS", "r²SCAN"], "under the valence edge": ["TASK"]}, "in_HSE06": {"both_charges_can_be_the_lowest": true, "mass_weighted_distortion_angstrom_root_u": 3.9, "from the edges of GaN, eV": {"over_valence": 0.27, "under_conduction": 2.94}, "from the edges of amorphous SiO₂, eV": {"over_valence": 1.34, "under_conduction": 6.13}, "at the fixed atoms of charge 0": {"vertical_level_eV": 1.96, "relaxation_energy_eV": 1.69}, "eV in a cell of twice the area": 0.27}}], "charge_states": [{"charge": "0", "formation_energy_eV": {"HSE06": 5.95, "HISS": 6.3, "r²SCAN": 5.62}, "in_HSE06": {"net_spin_moment_mu_B": 1, "atoms": [{"atom": "Ga267", "bonds_angstrom": {"O230": 1.749, "O256": 1.781, "O214": 1.843, "O220": 1.993}, "bond_angles_degrees": [75.1, 110.3, 114.8, 116.5, 118.0, 118.4], "iao_charge": 1.27}, {"atom": "O220", "bonds_angstrom": {"Si189": 1.68, "Ga267": 1.993}, "bond_angles_degrees": [138.5], "iao_charge": -0.55, "iao_charge_in_the_clean_stack": -0.92}, {"atom": "O214", "bonds_angstrom": {"Si180": 1.636, "Ga267": 1.843}, "bond_angles_degrees": [123.6], "iao_charge": -0.77, "iao_charge_in_the_clean_stack": -0.92}], "new_bonds_angstrom": {"O214–Ga267": 1.84, "O220–Ga267": 1.99, "O230–Ga267": 1.75, "O256–Ga267": 1.78}, "largest_move_of_a_host_atom_angstrom": {"within 5 Å": 0.47, "beyond": 0.25}, "hirshfeld_spins": {"O220": 0.64, "O214": 0.27}, "hyperfine_couplings_MHz": [{"atom": "O220", "isotope": "O-17", "isotropic": -43.0, "principal_values": [-261.6, 65.7, 66.9]}, {"atom": "O214", "isotope": "O-17", "isotropic": -60.3, "principal_values": [-155.9, -12.9, -12.2]}, {"atom": "Ga267", "isotope": "Ga-69", "isotropic": -101.7, "principal_values": [-105.5, -100.9, -98.8]}, {"atom": "Si189", "isotope": "Si-29", "isotropic": 25.8, "principal_values": [24.2, 26.5, 26.6]}], "localised_orbitals": [{"eV": 0.99, "spin": "down", "filling": 0.0, "share_on_the_near_atoms": 0.94, "largest_shares": {"O220": 0.62, "O214": 0.25}}], "included_correction_for_periodic_images_eV": 0.0, "near_atoms_angstrom": {"Ga267": [0.0, 0.0, 0.0], "O230": [-0.04, -1.56, 0.78], "O256": [-0.59, 1.26, 1.11], "O214": [-0.63, 0.13, -1.73], "O220": [1.61, 0.4, -1.1], "Si177": [-0.66, 2.84, 0.85], "Si180": [-1.83, 1.14, -2.18], "Si194": [-0.68, -3.02, 0.8], "O239": [0.38, 3.16, -0.37], "O262": [-2.94, 1.25, -1.0], "Si189": [2.23, 0.02, -2.62], "O233": [-1.29, 2.67, -2.32], "O228": [1.89, -1.52, -2.93], "O211": [-0.16, -3.8, -0.55], "O231": [-2.27, -3.04, 0.9], "O232": [-2.14, 3.37, 0.34], "Si182": [-0.1, 3.68, -1.81]}}, "change of HSE06's formation energy in a cell of twice the area, eV": -0.01}, {"charge": "−1", "formation_energy_eV": {"HSE06": 6.22, "HISS": 6.87, "r²SCAN": 5.66}, "in_HSE06": {"net_spin_moment_mu_B": 0, "atoms": [{"atom": "Ga267", "bonds_angstrom": {"O230": 1.795, "O256": 1.834, "O214": 1.837, "O220": 1.851}, "bond_angles_degrees": [97.4, 100.1, 108.3, 112.6, 116.7, 121.9], "iao_charge": 1.24}], "new_bonds_angstrom": {"O214–Ga267": 1.84, "O220–Ga267": 1.85, "O230–Ga267": 1.79, "O256–Ga267": 1.83}, "largest_move_of_a_host_atom_angstrom": {"within 5 Å": 0.3, "beyond": 0.17}, "included_correction_for_periodic_images_eV": 0.19, "near_atoms_angstrom": {"Ga267": [0.24, 0.01, -0.19], "O256": [-0.48, 1.21, 1.0], "O230": [-0.02, -1.52, 0.72], "O214": [-0.74, 0.08, -1.75], "O220": [1.91, 0.26, -0.94], "Si177": [-0.63, 2.77, 0.8], "Si180": [-1.86, 1.09, -2.19], "Si194": [-0.65, -2.95, 0.76], "O239": [0.39, 3.2, -0.4], "Si189": [2.28, 0.03, -2.47], "O262": [-3.05, 1.25, -1.08], "O233": [-1.32, 2.65, -2.32], "O228": [1.93, -1.5, -2.92], "O211": [-0.16, -3.79, -0.57], "O231": [-2.26, -3.02, 0.89], "O232": [-2.14, 3.29, 0.34], "Si182": [-0.15, 3.68, -1.84]}}, "change of HSE06's formation energy in a cell of twice the area, eV": -0.01, "higher_forms_without_the_electronic_search": {"r²SCAN": [{"eV_higher": 0.1, "net_spin_moment_mu_B": 0, "new_bonds_angstrom": {"Ga140–O225": 1.81, "Si180–O256": 1.75, "O214–Ga267": 1.86, "O220–Ga267": 1.79, "O230–Ga267": 1.76, "O256–Ga267": 2.09}, "broken_bonds_angstrom": {"Ga140–O151": 3.41, "Si180–O225": 4.02}}]}}], "to_add_to_HSE06's_formation_energies_eV": {"with Si from amorphous SiO₂ that is in equilibrium with the element O": -8.58}, "charges_tried_and_not_held": {"HSE06": {"+1": "the charge or a change of bonds went elsewhere in the stack"}, "r²SCAN": {"+1": "a hole lay in the stack's own filled states, wholly or in part"}}, "agreement_of_the_functionals": {"formation_energies_of_one_sign": "2 of 2"}, "run_times": ["r²SCAN relaxation in our DFT code, 8 runs (266 atoms): 59 to 1,069 s each on 16 vCPUs (AMD EPYC, Intel Xeon).", "search of the defect's forms with the learned potential PET-MAD, 2 runs (266 atoms): 156 to 271 s each on 16 vCPUs (AMD EPYC).", "r²SCAN single point with a search for lower states in our DFT code, 3 runs (266 atoms): 203 to 1,169 s each on 16 vCPUs (AMD EPYC, Intel Xeon).", "r²SCAN rough single points on the proposed forms in our DFT code, 4 runs (266 atoms): 52 to 179 s each on 16 vCPUs (Intel Xeon).", "relaxations with a learned potential, and not DFT, 4 runs (266 atoms): 6 to 14 s each on one shared H100.", "r²SCAN relaxation in our DFT code, 2 runs (266 atoms): 15 to 18 s each on one H100.", "HSE06 relaxation in our DFT code (266 atoms): 371 s on 16 vCPUs (AMD EPYC).", "HSE06 single point with a search for lower states in our DFT code (266 atoms): 41 s on one H200.", "HSE06 relaxation in our DFT code, 9 runs (266 to 532 atoms): 18 to 116 s each on one H100.", "HSE06 single point with a search for lower states in our DFT code, 4 runs (266 atoms): 40 to 135 s each on one H100.", "HISS single point with a search for lower states in our DFT code, 2 runs (266 atoms): 56 to 72 s each on one H100.", "HISS single point with a search for lower states in our DFT code (266 atoms): 93 s on one H200.", "TASK single point with a search for lower states in our DFT code, 2 runs (266 atoms): 14 to 18 s each on one H100.", "TASK single point with a search for lower states in our DFT code (266 atoms): 142 s on 16 vCPUs (AMD EPYC).", "HSE06 relaxation in our DFT code (532 atoms): 36 s on one H200."]}